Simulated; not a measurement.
{"property": "core-level binding energies and their shifts (XPS)", "surface": "hydroxylated wurtzite ZnO(0001), with 5.6 bridging OH per nm²", "species": "GaMe3 (trimethylgallium), after a reaction on the surface. It is split into C2H6Ga (bonded to the surface's O) and CH3 (bonded to the surface's Zn). Within the adsorbate 1 Ga–C bond opened. Within the slab 4 Zn–O bonds opened.", "structure_from": "r²SCAN+rVV10 in our DFT code relaxed it, after a search with a learned potential. That search was for the whole adsorbate and met this product on the way, so other products may lie lower, and the barrier to it wasn't calculated. In that functional it lies at -2.20 eV from the clean slab and the free adsorbate.", "series": ["Core levels of the products of the adsorption of compounds of Ga on hydroxylated wurtzite ZnO(0001), with 5.6 bridging OH per nm², changing the ligands", "Core levels of the products of the adsorption of the compounds MMe3 on hydroxylated wurtzite ZnO(0001), with 5.6 bridging OH per nm², changing the central atom M", "Core levels of the products of the adsorption of GaMe3 on hydroxylated (0001) faces of semiconductors, changing the compound", "Core levels of the products of the adsorption of GaMe3 on hydroxylated crystalline oxides, changing the oxide"], "slab": "The slab was cut from the bulk crystal, with 4 bilayers, of which the lowest 2 are held. It has one OH for every two top Zn, at places that were sought with the learned potential PET-MAD and ranked in r²SCAN+rVV10. Its back has H on half of the O, which fills its bands. Here its cell has 21 H, 54 O, 48 Zn, Ga and 3 C in all, on 1.08 nm², which makes 0.92 of the added species per nm². The slab is undoped, so the field of the crystal's spontaneous polarisation isn't screened by carriers.", "definition": "A binding energy is the energy that takes one electron out of that atom's core shell, with the other electrons relaxed and the nuclei held, as in the main line of an X-ray photoelectron spectrum (XPS). It counts from the clean face's vacuum level, with the substrate's own lines held where they are on the clean face, as spectra are aligned in practice. A measured spectrum counts from the sample's Fermi level, and so lies several eV lower, so it's the distances between the lines here, the substrate's included, that compare with one. A shift is this line less the other, so that a positive one is a higher binding energy. Its initial-state part is the change in the depth of the shell's Kohn–Sham level without a hole, and its final-state part is the rest, which is negative where the hole is better screened. Satellites, multiplets and vibrations are left out.", "method": "Plane-wave PAW DFT in VASP 6.6.1, in r²SCAN, HSE06 and PBEsol, all on that one structure, with a cutoff of 450 eV, real-space projectors, Gaussian smearing of 0.05 eV, the Γ point, and the Coulomb kernel cut off across the vacuum. The PAW files are H, O, Zn, Ga_d and C. Each energy is the difference of two self-consistent total energies, with and without the hole (ΔSCF). The hole is spherical and has no spin, and the rest of the core is frozen. The runs have no spin. The electron leaves the slab. Our own classical correction turns the thin slab, with a hole in every cell, into a thick solid with one hole. It treats the hole as a charge in a layered dielectric (after Komsa and Pasquarello, Phys. Rev. Lett. 110, 095505, 2013), whose permittivity is the slab's own answer to a field in r²SCAN. With a hole the bands' fillings are held, with few or no empty bands, so VASP's warnings of too few bands and of their order are expected. The energy is minimised until a step gains under 3 meV, or for at most 16 steps (twice, if those still gain over 30), in PBEsol from the ground state's orbitals, and then in each other functional from the last one's. That aims at the state which grows out of the ground state, though where the hole pulls an empty level down, electrons can drift into it. Charges are Bader's, from critic2, and count the hole's own. They're only a rough guide to a shift, since a hole makes its atom's basin swell, and the border between two atoms of one element moves easily. So a species' gain of Bader electrons overstates what the hole draws from the slab, most of all where its atom is bonded to the surface. A bond here is a distance within about 0.4 Å of the sum of two covalent radii.", "scale": "The calculation gives only differences, so each functional is made to match one measured line of each element, which no shift depends on: Ga 2p3/2 at 1116.4 eV from the Fermi level in gallium (as given by the X-Ray Data Booklet), with HSE06 made to match r²SCAN on GaMe3 gas instead; C 1s at 290.84 eV in CH4 gas (as given by Wang and Chong, 2025); Zn 2p3/2 at 1021.8 eV from the Fermi level in zinc (as given by the X-Ray Data Booklet), with HSE06 made to match r²SCAN on ZnMe2 gas instead; O 1s at 539.9 eV in H2O gas (as given by Ozaki et al., 2016). ", "known_errors": "Our lab check was on OH, water and small molecules on oxides, half of them on TiO₂. r²SCAN missed 14 measured shifts between two lines of one element in one sample by 0.30 eV on average, or 11% of their mean size (HSE06 by 0.31 eV and PBEsol by 0.29 eV), and by 1.1 at most, and had the right sign in 14 of the 14 of 0.2 eV or more. It missed 4 distances between lines of unlike elements by 0.34 eV on average, or 0.16% (HSE06 by 0.26 eV and PBEsol by 0.53 eV), and by 0.5 at most. That met our own marks. It had no case like this one, with such a species on this sort of substrate, so these values' errors may be larger. The scale of Ga and Zn is set in a metallic crystal, and carries over to other materials less well. On such scales r²SCAN's binding energies of gases were off from measurements by -0.1 to +0.1 eV for Sn, -1.2 to -0.3 eV for Ti, -1.1 to -0.3 eV for Cr, +0.3 to +0.4 eV for Fe and +0.2 to +0.9 eV for Co (at most 0.3%), and no other element was tested. A distance between such a line and another element's has that error too, and shifts between like compounds should be surer. On the molecules by which we chose the PAW files, r²SCAN's shifts differed on average from those of all-electron PySCF, whose whole core relaxes, by 0.04 eV for Ga (2%; 4 molecules; 0.29 eV in the final-state part alone), 0.05 eV for C (1%; 10 molecules; 0.03 eV in the final-state part alone), 0.14 eV for Zn (6%; 3 molecules; 0.29 eV in the final-state part alone) and 0.03 eV for O (2%; 8 molecules; 0.05 eV in the final-state part alone). In tests on a few insulators and semiconductors, a line moved by 0.03 eV on average and 0.16 at most with the holes twice as far apart, at the same coverage (21 holes, in PBEsol); by 0.03 eV on average and 0.10 at most with a thicker slab (9 holes, in PBEsol); by 0.01 eV on average and 0.08 at most with a finer k-mesh (15 holes, in PBEsol); by 0.03 eV on average and 0.13 at most with a cutoff of 600 eV and exact projectors (9 holes, in r²SCAN). Between our thin slabs of one compound, the distance of the substrate's own lines from each other varies by up to about 0.4 eV (0.7 in SrTiO₃). No shift of a surface species from a free molecule was checked against measurements, and such a one also has the error of the face's vacuum level. The lines are for this coverage, and include the field of the species in the other cells. In three PBEsol tests outside metals, a quarter of the coverage moved a line by 0.14 to 0.37 eV, or 14 to 27% of the species' change to the vacuum level. A line also depends on its structure: bonds 0.02 Å shorter moved one molecule's Hf 4f by 0.22 eV.", "substrate": {"about": "Its own lines are of a hole on one atom near the clean slab's middle, which is only 5 Å under its outermost atoms, moved by their initial-state shifts to the mean of that element's atoms there.", "doubt": "This polar slab has a field of its own, which tilted the inner levels by about 0.14 eV a bilayer in a PBEsol test of one ending. That lowers the top's lines against the substrate's own by roughly 0.2 eV, which isn't taken out, and can be most of a shift.", "binding_energy_eV": {"Zn 2p3/2": {"r²SCAN": 1024.07, "HSE06": 1024.06, "PBEsol": 1024.09}, "O 1s": {"r²SCAN": 533.28, "HSE06": 533.11, "PBEsol": 533.52}}, "standard_deviation_of_those_atoms'_levels_in_r²SCAN_eV": {"Zn": 0.13, "O": 0.07}, "electronic_permittivity_in_the_slab's_middle_in_r²SCAN": 4.6, "change_of_the_vacuum_level_from_the_clean_face's_in_r²SCAN_eV": 1.06}, "lines": [{"line": "Ga 2p3/2", "atom": "Ga1", "which_is": "Ga in C2H6Ga, bonded to 2 C, and to 2 O of the surface", "atoms_like_it_with_itself": 1, "bond_lengths_ang": {"C": [1.96, 1.98], "surface O": [1.91, 1.96]}, "height_over_the_clean_face's_outermost_heavy_atom_ang": 1.7, "binding_energy_eV": {"r²SCAN": 1120.38, "HSE06": 1120.4, "PBEsol": 1120.26}, "shifts": [{"from": "free GaMe3's Ga bonded to 3 C", "eV": {"r²SCAN": -2.78, "HSE06": -2.76, "PBEsol": -2.81}, "initial-state_part_in_r²SCAN_eV": -1.76, "final-state_part_in_r²SCAN_eV": -1.02}], "in_r²SCAN": {"bader_charge_without_and_with_the_hole_e": [1.51, 1.83], "species'_gain_of_bader_electrons_with_the_hole": 0.28, "correction_for_the_hole's_images_already_included_eV": 3.36}}, {"line": "C 1s", "atom": "C2", "which_is": "C in CH3, bonded to 3 H, and to Zn of the surface", "atoms_like_it_with_itself": 1, "bond_lengths_ang": {"H": [1.09, 1.1, 1.1], "surface Zn": [2.01]}, "height_over_the_clean_face's_outermost_heavy_atom_ang": 0.9, "binding_energy_eV": {"r²SCAN": 286.53, "HSE06": 286.49, "PBEsol": 286.67}, "shifts": [{"from": "free GaMe3's C bonded to 3 H and Ga", "eV": {"r²SCAN": -3.05, "HSE06": -3.1, "PBEsol": -3.0}, "initial-state_part_in_r²SCAN_eV": -1.44, "final-state_part_in_r²SCAN_eV": -1.61}], "in_r²SCAN": {"bader_charge_without_and_with_the_hole_e": [-0.33, -1.18], "species'_gain_of_bader_electrons_with_the_hole": 0.33, "correction_for_the_hole's_images_already_included_eV": 3.15}}, {"line": "C 1s", "atom": "C3", "which_is": "C in C2H6Ga, bonded to 3 H and Ga", "atoms_like_it_with_itself": 2, "bond_lengths_ang": {"H": [1.09, 1.09, 1.09], "Ga": [1.96]}, "height_over_the_clean_face's_outermost_heavy_atom_ang": 3.4, "binding_energy_eV": {"r²SCAN": 287.27, "HSE06": 287.28, "PBEsol": 287.37}, "shifts": [{"from": "free GaMe3's C bonded to 3 H and Ga", "eV": {"r²SCAN": -2.3, "HSE06": -2.32, "PBEsol": -2.3}, "initial-state_part_in_r²SCAN_eV": -1.3, "final-state_part_in_r²SCAN_eV": -1.0}], "in_r²SCAN": {"bader_charge_without_and_with_the_hole_e": [-0.35, -1.21], "species'_gain_of_bader_electrons_with_the_hole": 0.2, "range_of_the_like_atoms'_initial-state_shifts_from_this_one_eV": [0.0, 0.32], "correction_for_the_hole's_images_already_included_eV": 3.64}}, {"line": "Zn 2p3/2", "atom": "Zn4", "which_is": "surface Zn bonded to 3 O, and to C of the species", "atoms_like_it_with_itself": 1, "bond_lengths_ang": {"O": [2.02, 2.02, 2.02], "species C": [2.01]}, "height_over_the_clean_face's_outermost_heavy_atom_ang": -1.1, "binding_energy_eV": {"r²SCAN": 1023.78, "HSE06": 1023.74, "PBEsol": 1023.81}, "shifts": [{"from": "the substrate's own line", "eV": {"r²SCAN": -0.29, "HSE06": -0.32, "PBEsol": -0.27}, "initial-state_part_in_r²SCAN_eV": -0.07, "final-state_part_in_r²SCAN_eV": -0.22}], "in_r²SCAN": {"bader_charge_without_and_with_the_hole_e": [1.11, 1.69], "correction_for_the_hole's_images_already_included_eV": 2.95}}, {"line": "O 1s", "atom": "O5", "which_is": "surface O bonded to H and Zn, and to Ga of the species", "atoms_like_it_with_itself": 2, "bond_lengths_ang": {"H": [0.97], "Zn": [1.99], "species Ga": [1.91]}, "height_over_the_clean_face's_outermost_heavy_atom_ang": 0.7, "binding_energy_eV": {"r²SCAN": 534.85, "HSE06": 534.78, "PBEsol": 534.87}, "shifts": [{"from": "the substrate's own line", "eV": {"r²SCAN": 1.57, "HSE06": 1.67, "PBEsol": 1.35}, "initial-state_part_in_r²SCAN_eV": 0.41, "final-state_part_in_r²SCAN_eV": 1.16}], "in_r²SCAN": {"bader_charge_without_and_with_the_hole_e": [-1.3, null], "range_of_the_like_atoms'_initial-state_shifts_from_this_one_eV": [0.0, 0.24], "correction_for_the_hole's_images_already_included_eV": 3.18}}, {"line": "Zn 2p3/2", "atom": "Zn6", "which_is": "surface Zn bonded to 4 O", "atoms_like_it_with_itself": 3, "bond_lengths_ang": {"O": [1.95, 1.98, 1.99, 2.12]}, "height_over_the_clean_face's_outermost_heavy_atom_ang": -1.3, "binding_energy_eV": {"r²SCAN": 1024.7, "HSE06": 1024.76, "PBEsol": 1024.65}, "shifts": [{"from": "the substrate's own line", "eV": {"r²SCAN": 0.63, "HSE06": 0.7, "PBEsol": 0.56}, "initial-state_part_in_r²SCAN_eV": 0.45, "final-state_part_in_r²SCAN_eV": 0.18}], "in_r²SCAN": {"bader_charge_without_and_with_the_hole_e": [1.28, 1.85], "range_of_the_like_atoms'_initial-state_shifts_from_this_one_eV": [-0.29, 0.02], "correction_for_the_hole's_images_already_included_eV": 2.89}}], "agreement_of_the_functionals": {"shifts_whose_sign_they_agree_on": 6, "shifts_whose_sign_they_disagree_on": 0, "their_mean_span": "0.11 eV, or 6% of the shifts' mean size"}, "clean_face's_top_atoms'_binding_energies_in_r²SCAN_eV": ["O bonded to H and 3 Zn, 0.0 Å deep: 534.63", "Zn bonded to 5 O, 1.1 Å deep: 1024.53", "Zn bonded to 4 O, 1.4 Å deep: 1024.38", "O bonded to 4 Zn, 1.7 Å deep: 533.29", "O bonded to 4 Zn, 2.1 Å deep: 533.06"], "structure": {"about": "In Å, with z along the outward normal. The atoms with lines are numbered, and the rest of the species and the slab's nearest atoms follow.", "cell_ang": [[11.174, 0.0, 0.0], [-5.587, 9.677, 0.0], [0.0, 0.0, 25.0]], "atoms": ["Ga1 0.00 0.00 0.00", "C2 -2.21 3.28 -0.82", "C3 -0.79 0.55 1.71", "Zn4 -1.99 2.91 -2.78", "O5 0.54 1.53 -1.02", "Zn6 0.80 4.68 -3.05", "H -2.68 2.44 -0.30", "H -2.90 4.13 -0.72", "H -1.33 3.56 -0.23", "H -0.01 0.91 2.39", "H -1.28 -0.29 2.21", "H -1.52 1.35 1.58", "C 1.60 -1.16 -0.14", "H 1.51 -2.08 -0.73", "H 2.41 -0.57 -0.57", "H 1.91 -1.47 0.86", "H -0.17 2.19 -0.95", "O -0.99 4.38 -3.75", "O -1.54 -0.58 -1.06", "O 1.89 6.26 -3.52", "O 1.80 3.01 -3.45", "Zn 0.84 1.32 -2.97", "O -3.86 2.86 -3.55", "O -1.02 1.35 -3.61", "O -0.17 6.05 -1.75", "H -0.34 -3.32 -0.85", "Zn 0.81 -2.10 -3.02", "H -2.32 -0.38 -0.53", "O -0.22 -3.52 -1.78", "H -0.29 5.92 -0.81", "H 5.13 -0.37 -0.76", "Zn 3.72 -0.37 -3.06", "O 1.77 -0.38 -3.42", "Zn -1.80 6.02 -3.08", "Zn -4.88 4.45 -2.86", "Zn 1.83 6.18 -5.51", "O 5.29 -0.35 -1.71", "O 0.91 4.55 -6.17", "Zn 0.69 7.79 -2.84", "Zn 1.80 2.93 -5.48"]}, "run_times": ["the ground state of a slab in VASP, in PBEsol and then r²SCAN and then HSE06, with its answer to a field (127 atoms): 2,045 s on 16 vCPUs (Intel Xeon).", "a core hole of a slab in VASP, in PBEsol and then r²SCAN and then HSE06, 6 runs (127 atoms): 1,328 to 1,766 s each on 16 vCPUs (AMD EPYC, Intel Xeon)."]}